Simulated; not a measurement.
{"material": "WC on BeTe(110)", "family": "semiconductors under one contact", "design": {"semiconductor": "BeTe", "face": "(110)", "contact": "WC"}, "name": "WC on BeTe(110)", "semiconductor": "BeTe", "semiconductor_face": "(110)", "contact": "WC", "contact_structure": "WC type", "contact_space_group": "P-6m2", "spin": "none, so any magnetic order is left out", "terminating_element": null, "segregated_element": null, "method": "Periodic cells of alternating semiconductor and contact, each with two interfaces and its own orientation of the contact, which takes the strain. The learned potential PET-MAD chose each cell's endings and arrangement. Our DFT code then relaxed all but the semiconductor's middle in r²SCAN (PAW, 480 eV). A barrier joins r²SCAN's Fermi level to the bulk's HSE06 band edges through the electrostatic potential in that middle, with spin–orbit coupling in the valence edge. It and the interface energy are means of the cell's two interfaces. The interface energy is against the bulk semiconductor and the strained contact, whose strain energy is the learned potential's, at the chemical potentials given, and against the pure element for any added atoms. A relaxation has settled once its forces are under 0.12 eV/Å and the next step promises under 0.03 eV, or once they are under 0.35 eV/Å and two steps have gained under 0.03 eV.", "check_against_measurements": {"summary": "The calculated electron barriers were compared with 84 published values, for cleanly laid metals and a few silicides on 16 semiconductors, and their difference between two semiconductors under one contact was 0.42 eV off (root mean square), or 0.38 eV without two partly finished cases. Diamond, SiC, GaN and ZnO were then set aside, as their barriers had been 0.6 to 1.2 eV off in separate checks of changing the contact, and on the other eleven it was 0.30 eV off, against 0.58 eV for predicting none, with barriers that were 0.16 eV too low on average, and nearly 0.4 eV on ZnS, ZnTe and CdTe. The difference between two contacts on one III–V crystal was worse than predicting none, and so was that between two nitrides or other such compounds on Si or Ge. On Ge, counting a later comparison, six of the seven contacts that were calculated under 0.35 eV measure 0.49 to 0.60. The ordered alloys, InAs, GaSb, AlSb, AlP, BP, BAs, BeTe, CdSe, the polar faces of CdS, compound contacts on any of these but Si and Ge, hole barriers, interface energies and the effect of changing the face are unchecked.", "properties": {"electron barrier": {"bar": "missed, with an error in a change of 0.42 eV, against a bar of 0.40 and 1.50 for predicting no change, once two partly finished cases are counted", "least_change_taken_as_resolved": "0.45 eV"}}, "failed": {"a barrier's change between two contacts on one III–V crystal": "an error in a change of 0.22 eV, against a bar of 0.40 and 0.17 for predicting no change", "a barrier's change between two nitrides or other such compounds on Si or Ge": "an error in a change of 0.36 eV, against a bar of 0.40 and 0.26 for predicting no change"}}, "notes": ["every interface is clean and at 0 K; the search lets the outer 3 to 4 Å of each crystal mix, which for a reactive metal can take up most or all of the contact, as that may be only 11 Å thick", "the search is short and can miss the lowest arrangement, and the barriers have no image lowering or band bending", "the k-mesh is shifted to leave out the zone's centre, so states at a band's very edge aren't sampled; a negative barrier means that the Fermi level lies in the band, and its size is rough", "VASP supplied the band edges' small steps from the k-mesh to the true extrema, and the spin–orbit shift"], "electron_barrier_eV": 1.65, "hole_barrier_eV": 0.76, "hse06_band_gap_eV": 2.41, "interface_energy_J_per_m2": 2.57, "values_are": "means over the cells", "cells_without_a_result": 0, "barrier_standard_error_eV": 0.15, "barrier_standard_error_is": "from these cells' scatter", "chemical_potentials_against_the_elements_eV": {"Be": -0.47, "Te": -0.47, "W": -0.23, "C": -0.23}, "cells": [{"contact_face": "(10-12)", "contact_strains_percent": [3.1, -2.2], "area_angstrom2": 68.0, "formula": "C36Be41Te43W39", "electron_barrier_eV": 1.38, "hole_barrier_eV": 1.03, "interface_energy_J_per_m2": 2.51, "k_mesh": [6, 2, 1], "largest_force_eV_per_angstrom": 0.063, "relaxation_settled": true, "thickest_mixed_layer_angstrom": 0.5, "contact_atoms": 75, "contact_atoms_over_3.6_angstrom_from_the_semiconductors": 40, "structure_from_the_learned_potential": {"lattice_angstrom": [[0.0, 5.66, 0.0], [-12.007, 0.0, 0.0], [-2.23, 1.742, 41.85]], "species": ["W", "W", "W", "W", "C", "C", "C", "C", "W", "W", "W", "W", "C", "C", "C", "C", "Be", "W", "W", "W", "Te", "Te", "Te", "Te", "Te", "Te", "Be", "Be", "Be", "Be", "Be", "Be", "Te", "Te", "Te", "Te", "Te", "Te", "Be", "Be", "Be", "Te", "Te", "Te", "Be", "Be", "Be", "Te", "Te", "Te", "Be", "Be", "Be", "Te", "Te", "Te", "Be", "Be", "Be", "Te", "Te", "Te", "Be", "Be", "Be", "Te", "Te", "Te", "Be", "Be", "Be", "Te", "Te", "Te", "Be", "Be", "Be", "Te", "Te", "Te", "Be", "Be", "Be", "Be", "Be", "Be", "Te", "Te", "Te", "Be", "Be", "Be", "Te", "Te", "Te", "Te", "Te", "Te", "Te", "Be", "Be", "Be", "Be", "W", "W", "W", "W", "C", "C", "C", "C", "W", "W", "W", "W", "C", "C", "C", "C", "W", "W", "W", "W", "C", "C", "C", "C", "W", "W", "W", "W", "C", "C", "C", "C", "W", "W", "W", "W", "C", "C", "C", "C", "W", "W", "W", "W", "C", "C", "C", "C", "W", "W", "W", "W", "C", "C", "C", "C"], "cartesian_positions_angstrom": [[-0.994, 1.134, -15.44], [-6.993, 1.134, -15.44], [-3.993, 1.127, -15.436], [-9.997, 1.161, -15.374], [-3.993, 3.267, -15.048], [-9.997, 3.294, -15.01], [-6.998, 3.269, -15.01], [-0.988, 3.269, -15.008], [-2.45, 4.653, -14.213], [-5.539, 4.653, -14.215], [-8.504, 4.679, -14.208], [-11.489, 4.679, -14.207], [-5.467, 1.111, -13.844], [-2.52, 1.112, -13.843], [-8.468, 1.17, -13.782], [-11.522, 1.169, -13.781], [-3.992, 2.31, -13.454], [-6.885, 2.351, -13.029], [-1.104, 2.347, -13.027], [-9.997, 2.609, -12.934], [-3.996, 4.227, -11.961], [-8.171, 4.224, -11.591], [-11.825, 4.223, -11.59], [-1.943, 1.413, -10.181], [-6.05, 1.411, -10.18], [-10.002, 1.424, -10.088], [-3.996, 5.742, -9.965], [-11.976, 5.759, -9.728], [-8.027, 5.76, -9.728], [-5.997, 2.797, -8.076], [-2.003, 2.798, -8.075], [-10.004, 2.808, -8.029], [-3.999, 4.244, -8.039], [-0.0, 4.204, -7.919], [-7.998, 4.204, -7.92], [-2.001, 1.415, -6.004], [-10.006, 1.415, -6.004], [-6.004, 1.415, -6.004], [0.0, 0.0, -6.004], [-8.005, 0.0, -6.004], [-4.002, 0.0, -6.004], [0.0, 4.245, -4.002], [-8.005, 4.245, -4.002], [-4.002, 4.245, -4.002], [-10.006, 2.83, -4.002], [-6.004, 2.83, -4.002], [-2.001, 2.83, -4.002], [-10.006, 1.415, -2.001], [-6.004, 1.415, -2.001], [-2.001, 1.415, -2.001], [-8.005, 0.0, -2.001], [-4.002, 0.0, -2.001], [0.0, 0.0, -2.001], [-8.005, 4.245, 0.0], [-4.002, 4.245, 0.0], [0.0, 4.245, 0.0], [-6.004, 2.83, 0.0], [-2.001, 2.83, 0.0], [-10.006, 2.83, 0.0], [-6.004, 1.415, 2.001], [-2.001, 1.415, 2.001], [-10.006, 1.415, 2.001], [-4.002, 0.0, 2.001], [0.0, 0.0, 2.001], [-8.005, 0.0, 2.001], [-4.002, 4.245, 4.002], [0.0, 4.245, 4.002], [-8.005, 4.245, 4.002], [-2.001, 2.83, 4.002], [-10.006, 2.83, 4.002], [-6.004, 2.83, 4.002], [-2.001, 1.415, 6.004], [-10.006, 1.415, 6.004], [-6.004, 1.415, 6.004], [0.0, 0.0, 6.004], [-8.005, 0.0, 6.004], [-4.002, 0.0, 6.004], [-8.004, 4.253, 8.02], [-0.0, 4.254, 8.018], [-4.003, 4.253, 8.019], [-6.005, 2.835, 7.986], [-2.003, 2.837, 7.984], [-10.006, 2.836, 7.984], [-12.009, 5.656, 10.059], [-4.006, 5.649, 10.065], [-8.008, 5.647, 10.067], [-6.006, 1.409, 10.001], [-2.004, 1.411, 9.997], [-10.006, 1.412, 9.999], [-2.004, 3.233, 11.51], [-10.004, 3.234, 11.513], [-6.007, 3.222, 11.526], [-12.007, 4.345, 12.142], [-4.004, 4.338, 12.153], [-8.004, 4.341, 12.159], [-6.224, 1.623, 15.37], [-0.22, 5.042, 16.091], [-9.021, 5.005, 16.101], [-3.43, 5.004, 16.11], [-6.225, 2.926, 17.219], [-9.188, 2.77, 17.223], [-3.26, 2.77, 17.227], [-0.22, 2.751, 17.22], [-10.696, 0.925, 17.719], [-1.754, 0.925, 17.72], [-4.835, 0.937, 17.763], [-7.614, 0.936, 17.763], [-10.712, 3.008, 18.204], [-1.738, 3.008, 18.205], [-7.68, 3.048, 18.232], [-4.77, 3.048, 18.233], [-0.223, 4.42, 18.899], [-9.204, 4.437, 18.917], [-3.249, 4.438, 18.919], [-6.226, 4.442, 19.024], [-0.222, 0.89, 19.343], [-9.224, 0.904, 19.37], [-3.227, 0.905, 19.372], [-6.225, 0.899, 19.434], [-10.727, 2.274, 20.206], [-1.724, 2.274, 20.207], [-7.73, 2.283, 20.234], [-4.722, 2.284, 20.236], [-1.721, 4.407, 20.606], [-10.728, 4.407, 20.606], [-7.737, 4.409, 20.647], [-4.712, 4.409, 20.647], [-3.217, 0.138, 21.444], [-6.225, 0.139, 21.474], [-9.234, 0.138, 21.443], [-0.222, 0.136, 21.427], [-0.22, 2.263, 21.855], [-3.214, 2.264, 21.866], [-6.224, 2.266, 21.88], [-9.235, 2.264, 21.864], [-4.718, 3.657, 22.7], [-7.731, 3.657, 22.7], [-10.731, 3.658, 22.688], [-1.718, 3.658, 22.688], [-1.714, 0.116, 23.094], [-4.717, 0.118, 23.109], [-7.73, 0.118, 23.108], [-10.733, 0.116, 23.094], [-6.224, 1.511, 23.936], [-9.236, 1.512, 23.929], [-0.221, 1.518, 23.932], [-3.213, 1.512, 23.93], [-3.215, 3.64, 24.343], [-6.224, 3.641, 24.339], [-9.232, 3.64, 24.342], [-0.22, 3.644, 24.358], [-7.725, 5.028, 25.178], [-10.733, 5.033, 25.179], [-1.715, 5.034, 25.179], [-4.724, 5.028, 25.178], [-4.719, 1.476, 25.576], [-7.729, 1.476, 25.574], [-10.735, 1.496, 25.568], [-1.712, 1.496, 25.569]]}, "structure_relaxed_in_r2scan": {"lattice_angstrom": [[0.0, 5.66, 0.0], [-12.007, 0.0, 0.0], [-2.233, 1.719, 41.848]], "species": ["W", "W", "W", "W", "C", "C", "C", "C", "W", "W", "W", "W", "C", "C", "C", "C", "Be", "W", "W", "W", "Te", "Te", "Te", "Te", "Te", "Te", "Be", "Be", "Be", "Be", "Be", "Be", "Te", "Te", "Te", "Te", "Te", "Te", "Be", "Be", "Be", "Te", "Te", "Te", "Be", "Be", "Be", "Te", "Te", "Te", "Be", "Be", "Be", "Te", "Te", "Te", "Be", "Be", "Be", "Te", "Te", "Te", "Be", "Be", "Be", "Te", "Te", "Te", "Be", "Be", "Be", "Te", "Te", "Te", "Be", "Be", "Be", "Te", "Te", "Te", "Be", "Be", "Be", "Be", "Be", "Be", "Te", "Te", "Te", "Be", "Be", "Be", "Te", "Te", "Te", "Te", "Te", "Te", "Te", "Be", "Be", "Be", "Be", "W", "W", "W", "W", "C", "C", "C", "C", "W", "W", "W", "W", "C", "C", "C", "C", "W", "W", "W", "W", "C", "C", "C", "C", "W", "W", "W", "W", "C", "C", "C", "C", "W", "W", "W", "W", "C", "C", "C", "C", "W", "W", "W", "W", "C", "C", "C", "C", "W", "W", "W", "W", "C", "C", "C", "C"], "cartesian_positions_angstrom": [[-0.996, 1.155, -15.474], [-6.991, 1.155, -15.473], [-3.994, 1.147, -15.454], [-9.997, 1.192, -15.444], [-3.993, 3.315, -15.054], [-9.996, 3.333, -15.057], [-7.019, 3.297, -14.993], [-0.968, 3.296, -14.99], [-2.446, 4.665, -14.21], [-5.542, 4.665, -14.211], [-8.536, 4.71, -14.263], [-11.456, 4.71, -14.263], [-5.486, 1.12, -13.87], [-2.503, 1.12, -13.87], [-8.502, 1.198, -13.835], [-11.49, 1.196, -13.835], [-3.995, 2.326, -13.494], [-6.902, 2.343, -13.071], [-1.085, 2.335, -13.071], [-10.0, 2.677, -13.035], [-3.998, 4.207, -11.932], [-8.123, 4.255, -11.636], [-11.886, 4.257, -11.64], [-1.96, 1.416, -10.145], [-6.04, 1.416, -10.146], [-10.004, 1.435, -10.055], [-4.001, 5.726, -9.962], [-11.982, 5.768, -9.747], [-8.025, 5.768, -9.747], [-5.998, 2.805, -8.065], [-2.004, 2.805, -8.065], [-10.005, 2.816, -8.023], [-4.001, 4.244, -8.021], [-0.002, 4.213, -7.93], [-8.0, 4.213, -7.93], [-2.001, 1.415, -6.004], [-10.006, 1.415, -6.004], [-6.004, 1.415, -6.004], [0.0, 0.0, -6.004], [-8.005, 0.0, -6.004], [-4.002, 0.0, -6.004], [0.0, 4.245, -4.002], [-8.005, 4.245, -4.002], [-4.002, 4.245, -4.002], [-10.006, 2.83, -4.002], [-6.004, 2.83, -4.002], [-2.001, 2.83, -4.002], [-10.006, 1.415, -2.001], [-6.004, 1.415, -2.001], [-2.001, 1.415, -2.001], [-8.005, 0.0, -2.001], [-4.002, 0.0, -2.001], [0.0, 0.0, -2.001], [-8.005, 4.245, 0.0], [-4.002, 4.245, 0.0], [0.0, 4.245, 0.0], [-6.004, 2.83, 0.0], [-2.001, 2.83, 0.0], [-10.006, 2.83, 0.0], [-6.004, 1.415, 2.001], [-2.001, 1.415, 2.001], [-10.006, 1.415, 2.001], [-4.002, 0.0, 2.001], [0.0, 0.0, 2.001], [-8.005, 0.0, 2.001], [-4.002, 4.245, 4.002], [0.0, 4.245, 4.002], [-8.005, 4.245, 4.002], [-2.001, 2.83, 4.002], [-10.006, 2.83, 4.002], [-6.004, 2.83, 4.002], [-2.001, 1.415, 6.004], [-10.006, 1.415, 6.004], [-6.004, 1.415, 6.004], [0.0, 0.0, 6.004], [-8.005, 0.0, 6.004], [-4.002, 0.0, 6.004], [-8.003, 4.253, 8.015], [-0.0, 4.252, 8.011], [-4.005, 4.252, 8.014], [-6.004, 2.829, 7.994], [-2.004, 2.834, 7.987], [-10.004, 2.834, 7.987], [-12.007, 5.648, 10.05], [-4.006, 5.64, 10.061], [-8.004, 5.639, 10.063], [-6.005, 1.399, 10.002], [-2.004, 1.399, 9.99], [-10.004, 1.399, 9.99], [-2.007, 3.211, 11.519], [-9.998, 3.21, 11.52], [-6.007, 3.189, 11.565], [-12.006, 4.328, 12.123], [-4.004, 4.332, 12.14], [-8.006, 4.334, 12.145], [-6.222, 1.671, 15.373], [-0.224, 5.068, 16.099], [-8.97, 5.009, 16.134], [-3.484, 5.008, 16.141], [-6.226, 2.987, 17.231], [-9.179, 2.815, 17.232], [-3.274, 2.814, 17.234], [-0.223, 2.799, 17.236], [-10.687, 0.944, 17.721], [-1.767, 0.944, 17.722], [-4.856, 0.968, 17.787], [-7.597, 0.967, 17.785], [-10.712, 3.016, 18.196], [-1.741, 3.016, 18.197], [-7.689, 3.048, 18.256], [-4.765, 3.048, 18.258], [-0.223, 4.408, 18.952], [-9.209, 4.424, 18.962], [-3.245, 4.424, 18.964], [-6.227, 4.463, 19.072], [-0.223, 0.872, 19.331], [-9.224, 0.89, 19.364], [-3.229, 0.89, 19.366], [-6.227, 0.912, 19.446], [-10.728, 2.272, 20.208], [-1.725, 2.272, 20.209], [-7.727, 2.287, 20.252], [-4.727, 2.287, 20.254], [-1.726, 4.408, 20.602], [-10.727, 4.408, 20.601], [-7.73, 4.415, 20.656], [-4.723, 4.415, 20.656], [-3.218, 0.138, 21.452], [-6.227, 0.146, 21.49], [-9.236, 0.138, 21.451], [-0.223, 0.133, 21.432], [-0.223, 2.266, 21.848], [-3.214, 2.266, 21.865], [-6.227, 2.277, 21.894], [-9.239, 2.266, 21.864], [-4.722, 3.661, 22.705], [-7.731, 3.661, 22.704], [-10.732, 3.656, 22.677], [-1.721, 3.656, 22.678], [-1.719, 0.124, 23.089], [-4.723, 0.124, 23.119], [-7.73, 0.125, 23.118], [-10.734, 0.124, 23.089], [-6.227, 1.518, 23.94], [-9.232, 1.509, 23.915], [-0.223, 1.512, 23.906], [-3.221, 1.509, 23.916], [-3.225, 3.643, 24.338], [-6.227, 3.648, 24.351], [-9.228, 3.644, 24.337], [-0.223, 3.647, 24.33], [-7.726, 5.033, 25.175], [-10.735, 5.035, 25.152], [-1.718, 5.035, 25.153], [-4.727, 5.033, 25.176], [-4.725, 1.478, 25.586], [-7.729, 1.479, 25.584], [-10.732, 1.504, 25.543], [-1.721, 1.503, 25.543]]}}, {"contact_face": "(10-12)", "contact_strains_percent": [3.1, -2.2], "area_angstrom2": 68.0, "formula": "C35Be41Te43W38", "electron_barrier_eV": 2.0, "hole_barrier_eV": 0.41, "interface_energy_J_per_m2": 2.42, "k_mesh": [6, 2, 1], "largest_force_eV_per_angstrom": 0.102, "relaxation_settled": true, "thickest_mixed_layer_angstrom": 0.4, "contact_atoms": 73, "contact_atoms_over_3.6_angstrom_from_the_semiconductors": 34, "structure_from_the_learned_potential": {"lattice_angstrom": [[0.0, 5.66, 0.0], [-12.007, 0.0, 0.0], [-0.465, -1.711, 41.866]], "species": ["W", "W", "W", "W", "C", "C", "C", "C", "W", "W", "W", "W", "C", "C", "C", "Be", "Be", "W", "W", "Te", "Te", "Te", "Te", "Te", "Te", "Be", "Be", "Be", "Be", "Be", "Be", "Te", "Te", "Te", "Te", "Te", "Te", "Be", "Be", "Be", "Te", "Te", "Te", "Be", "Be", "Be", "Te", "Te", "Te", "Be", "Be", "Be", "Te", "Te", "Te", "Be", "Be", "Be", "Te", "Te", "Te", "Be", "Be", "Be", "Te", "Te", "Te", "Be", "Be", "Be", "Te", "Te", "Te", "Be", "Be", "Be", "Te", "Te", "Te", "Be", "Be", "Be", "Be", "Be", "Be", "Te", "Te", "Te", "Be", "Be", "Be", "Te", "Te", "Te", "Te", "Te", "Te", "Te", "Be", "Be", "Be", "W", "W", "W", "W", "C", "C", "C", "C", "W", "W", "W", "W", "C", "C", "C", "C", "W", "W", "W", "W", "C", "C", "C", "C", "W", "W", "W", "W", "C", "C", "C", "C", "W", "W", "W", "W", "C", "C", "C", "C", "W", "W", "W", "W", "C", "C", "C", "C", "W", "W", "W", "W", "C", "C", "C", "C"], "cartesian_positions_angstrom": [[-9.491, 1.805, -15.56], [-6.513, 1.804, -15.558], [-0.486, 1.838, -15.496], [-3.508, 1.839, -15.492], [-6.526, 5.324, -15.158], [-9.479, 5.326, -15.162], [-3.505, 5.361, -15.12], [-0.493, 5.36, -15.122], [-5.079, 3.924, -14.357], [-10.922, 3.923, -14.363], [-8.0, 3.936, -14.338], [-1.996, 4.023, -14.249], [-5.044, 1.818, -13.949], [-10.961, 1.82, -13.953], [-8.004, 1.778, -13.929], [-4.044, 0.42, -13.594], [-11.959, 0.422, -13.597], [-6.513, 0.462, -13.153], [-9.493, 0.459, -13.152], [-0.212, 4.312, -11.986], [-3.766, 4.296, -11.985], [-8.002, 4.288, -11.638], [-5.986, 1.44, -10.179], [-10.016, 1.441, -10.178], [-1.997, 1.51, -10.03], [-0.049, 0.157, -9.82], [-3.946, 0.154, -9.826], [-8.0, 0.178, -9.723], [-5.992, 2.836, -8.049], [-10.011, 2.837, -8.049], [-2.0, 2.81, -8.007], [0.002, 4.235, -7.989], [-3.998, 4.236, -7.99], [-8.001, 4.218, -7.938], [-2.001, 1.415, -6.004], [-10.006, 1.415, -6.004], [-6.004, 1.415, -6.004], [0.0, 0.0, -6.004], [-8.005, 0.0, -6.004], [-4.002, 0.0, -6.004], [0.0, 4.245, -4.002], [-8.005, 4.245, -4.002], [-4.002, 4.245, -4.002], [-10.006, 2.83, -4.002], [-6.004, 2.83, -4.002], [-2.001, 2.83, -4.002], [-10.006, 1.415, -2.001], [-6.004, 1.415, -2.001], [-2.001, 1.415, -2.001], [-8.005, 0.0, -2.001], [-4.002, 0.0, -2.001], [0.0, 0.0, -2.001], [-8.005, 4.245, 0.0], [-4.002, 4.245, 0.0], [0.0, 4.245, 0.0], [-6.004, 2.83, 0.0], [-2.001, 2.83, 0.0], [-10.006, 2.83, 0.0], [-6.004, 1.415, 2.001], [-2.001, 1.415, 2.001], [-10.006, 1.415, 2.001], [-4.002, 0.0, 2.001], [0.0, 0.0, 2.001], [-8.005, 0.0, 2.001], [-4.002, 4.245, 4.002], [0.0, 4.245, 4.002], [-8.005, 4.245, 4.002], [-2.001, 2.83, 4.002], [-10.006, 2.83, 4.002], [-6.004, 2.83, 4.002], [-2.001, 1.415, 6.004], [-10.006, 1.415, 6.004], [-6.004, 1.415, 6.004], [0.0, 0.0, 6.004], [-8.005, 0.0, 6.004], [-4.002, 0.0, 6.004], [-4.003, 4.254, 8.017], [-8.006, 4.255, 8.02], [-0.001, 4.256, 8.021], [-6.007, 2.836, 7.99], [-2.002, 2.835, 7.99], [-10.008, 2.835, 7.989], [-4.008, 5.658, 10.059], [-8.011, 5.647, 10.074], [-0.003, 5.647, 10.074], [-10.01, 1.408, 10.001], [-2.003, 1.412, 10.004], [-6.01, 1.412, 10.004], [-10.011, 3.226, 11.526], [-2.002, 3.228, 11.532], [-6.014, 3.228, 11.534], [-4.007, 4.353, 12.141], [-8.017, 4.342, 12.161], [-12.005, 4.341, 12.161], [-6.94, 1.418, 15.265], [-0.999, 1.411, 15.271], [-3.962, 3.639, 16.032], [-9.975, 3.543, 16.077], [-6.949, 0.077, 17.094], [-0.986, 0.075, 17.101], [-3.965, 0.21, 17.138], [-11.609, 2.016, 17.645], [-8.333, 2.019, 17.639], [-5.548, 2.061, 17.652], [-2.38, 2.063, 17.659], [-5.487, 5.603, 18.117], [-2.445, 5.605, 18.126], [-8.374, 5.604, 18.12], [-11.569, 5.605, 18.129], [-9.971, 4.244, 18.77], [-3.965, 4.193, 18.831], [-0.975, 4.21, 18.912], [-6.958, 4.209, 18.901], [-9.971, 2.092, 19.221], [-3.965, 2.068, 19.284], [-0.971, 2.09, 19.33], [-6.962, 2.088, 19.318], [-11.468, 0.705, 20.11], [-8.472, 0.704, 20.101], [-5.457, 0.704, 20.127], [-2.47, 0.705, 20.137], [-11.464, 4.241, 20.533], [-8.481, 4.239, 20.522], [-5.456, 4.237, 20.548], [-2.474, 4.239, 20.56], [-0.966, 2.85, 21.376], [-9.971, 2.849, 21.322], [-6.966, 2.848, 21.36], [-3.962, 2.846, 21.366], [-3.962, 0.723, 21.791], [-0.969, 0.722, 21.791], [-9.973, 0.724, 21.755], [-6.966, 0.718, 21.768], [-11.472, 4.992, 22.596], [-8.471, 4.989, 22.582], [-5.458, 4.99, 22.606], [-2.466, 4.99, 22.624], [-2.466, 2.868, 23.044], [-11.472, 2.868, 23.006], [-8.474, 2.865, 22.986], [-5.459, 2.867, 23.017], [-9.969, 1.471, 23.816], [-6.967, 1.468, 23.823], [-3.958, 1.473, 23.864], [-0.969, 1.473, 23.86], [-0.967, 5.01, 24.272], [-9.971, 5.002, 24.233], [-6.968, 5.0, 24.238], [-3.963, 5.009, 24.276], [-8.468, 3.607, 25.054], [-5.464, 3.612, 25.078], [-2.464, 3.628, 25.141], [-11.47, 3.613, 25.072], [-11.471, 1.487, 25.463], [-8.47, 1.485, 25.449], [-5.466, 1.485, 25.469], [-2.463, 1.513, 25.551]]}, "structure_relaxed_in_r2scan": {"lattice_angstrom": [[0.0, 5.66, 0.0], [-12.007, 0.0, 0.0], [-0.466, -1.689, 41.875]], "species": ["W", "W", "W", "W", "C", "C", "C", "C", "W", "W", "W", "W", "C", "C", "C", "Be", "Be", "W", "W", "Te", "Te", "Te", "Te", "Te", "Te", "Be", "Be", "Be", "Be", "Be", "Be", "Te", "Te", "Te", "Te", "Te", "Te", "Be", "Be", "Be", "Te", "Te", "Te", "Be", "Be", "Be", "Te", "Te", "Te", "Be", "Be", "Be", "Te", "Te", "Te", "Be", "Be", "Be", "Te", "Te", "Te", "Be", "Be", "Be", "Te", "Te", "Te", "Be", "Be", "Be", "Te", "Te", "Te", "Be", "Be", "Be", "Te", "Te", "Te", "Be", "Be", "Be", "Be", "Be", "Be", "Te", "Te", "Te", "Be", "Be", "Be", "Te", "Te", "Te", "Te", "Te", "Te", "Te", "Be", "Be", "Be", "W", "W", "W", "W", "C", "C", "C", "C", "W", "W", "W", "W", "C", "C", "C", "C", "W", "W", "W", "W", "C", "C", "C", "C", "W", "W", "W", "W", "C", "C", "C", "C", "W", "W", "W", "W", "C", "C", "C", "C", "W", "W", "W", "W", "C", "C", "C", "C", "W", "W", "W", "W", "C", "C", "C", "C"], "cartesian_positions_angstrom": [[-9.498, 1.776, -15.59], [-6.509, 1.773, -15.587], [-0.495, 1.825, -15.553], [-3.501, 1.825, -15.549], [-6.533, 5.292, -15.184], [-9.473, 5.291, -15.187], [-3.51, 5.317, -15.155], [-0.488, 5.318, -15.158], [-5.072, 3.917, -14.369], [-10.934, 3.918, -14.375], [-8.002, 3.92, -14.39], [-1.996, 3.991, -14.308], [-5.042, 1.817, -13.996], [-10.964, 1.817, -13.999], [-8.003, 1.707, -13.978], [-4.034, 0.424, -13.644], [-11.977, 0.429, -13.647], [-6.508, 0.386, -13.202], [-9.508, 0.38, -13.204], [-0.22, 4.337, -11.999], [-3.76, 4.322, -12.0], [-8.007, 4.297, -11.642], [-5.994, 1.451, -10.144], [-10.01, 1.454, -10.137], [-1.997, 1.522, -10.04], [-0.036, 0.172, -9.812], [-3.958, 0.168, -9.822], [-8.003, 0.177, -9.71], [-5.984, 2.842, -8.031], [-10.022, 2.843, -8.03], [-2.0, 2.816, -8.004], [-0.004, 4.245, -7.99], [-3.996, 4.246, -7.993], [-8.003, 4.215, -7.939], [-2.001, 1.415, -6.004], [-10.006, 1.415, -6.004], [-6.004, 1.415, -6.004], [0.0, 0.0, -6.004], [-8.005, 0.0, -6.004], [-4.002, 0.0, -6.004], [0.0, 4.245, -4.002], [-8.005, 4.245, -4.002], [-4.002, 4.245, -4.002], [-10.006, 2.83, -4.002], [-6.004, 2.83, -4.002], [-2.001, 2.83, -4.002], [-10.006, 1.415, -2.001], [-6.004, 1.415, -2.001], [-2.001, 1.415, -2.001], [-8.005, 0.0, -2.001], [-4.002, 0.0, -2.001], [0.0, 0.0, -2.001], [-8.005, 4.245, 0.0], [-4.002, 4.245, 0.0], [0.0, 4.245, 0.0], [-6.004, 2.83, 0.0], [-2.001, 2.83, 0.0], [-10.006, 2.83, 0.0], [-6.004, 1.415, 2.001], [-2.001, 1.415, 2.001], [-10.006, 1.415, 2.001], [-4.002, 0.0, 2.001], [0.0, 0.0, 2.001], [-8.005, 0.0, 2.001], [-4.002, 4.245, 4.002], [0.0, 4.245, 4.002], [-8.005, 4.245, 4.002], [-2.001, 2.83, 4.002], [-10.006, 2.83, 4.002], [-6.004, 2.83, 4.002], [-2.001, 1.415, 6.004], [-10.006, 1.415, 6.004], [-6.004, 1.415, 6.004], [0.0, 0.0, 6.004], [-8.005, 0.0, 6.004], [-4.002, 0.0, 6.004], [-4.003, 4.255, 8.014], [-8.005, 4.255, 8.013], [-0.002, 4.255, 8.013], [-6.004, 2.834, 7.991], [-2.002, 2.834, 7.99], [-10.007, 2.835, 7.987], [-4.004, 5.649, 10.056], [-8.007, 5.645, 10.058], [-0.001, 5.645, 10.057], [-10.007, 1.4, 9.988], [-2.002, 1.402, 9.997], [-6.006, 1.402, 9.998], [-10.008, 3.212, 11.516], [-1.999, 3.208, 11.54], [-6.01, 3.207, 11.542], [-4.004, 4.34, 12.137], [-8.012, 4.338, 12.136], [-12.003, 4.337, 12.135], [-6.923, 1.445, 15.269], [-1.01, 1.437, 15.272], [-3.963, 3.638, 16.088], [-9.974, 3.518, 16.102], [-6.952, 0.025, 17.092], [-0.983, 0.022, 17.095], [-3.964, 0.186, 17.152], [-11.623, 2.01, 17.66], [-8.32, 2.009, 17.657], [-5.562, 2.045, 17.675], [-2.369, 2.046, 17.679], [-5.484, 5.605, 18.142], [-2.447, 5.606, 18.148], [-8.377, 5.602, 18.14], [-11.566, 5.602, 18.146], [-9.968, 4.261, 18.81], [-3.965, 4.2, 18.863], [-0.977, 4.194, 18.953], [-6.956, 4.194, 18.948], [-9.97, 2.116, 19.226], [-3.965, 2.083, 19.281], [-0.973, 2.085, 19.34], [-6.96, 2.082, 19.334], [-11.48, 0.71, 20.118], [-8.463, 0.708, 20.114], [-5.458, 0.709, 20.137], [-2.471, 0.711, 20.141], [-11.467, 4.238, 20.534], [-8.475, 4.232, 20.528], [-5.455, 4.232, 20.551], [-2.474, 4.234, 20.561], [-0.968, 2.852, 21.387], [-9.972, 2.851, 21.333], [-6.964, 2.847, 21.374], [-3.962, 2.851, 21.375], [-3.963, 0.723, 21.792], [-0.965, 0.715, 21.786], [-9.973, 0.719, 21.766], [-6.967, 0.71, 21.772], [-11.469, 4.994, 22.59], [-8.471, 4.99, 22.583], [-5.463, 4.993, 22.602], [-2.465, 5.002, 22.609], [-2.467, 2.87, 23.036], [-11.471, 2.858, 23.014], [-8.474, 2.855, 22.987], [-5.457, 2.856, 23.023], [-9.975, 1.472, 23.81], [-6.965, 1.471, 23.821], [-3.956, 1.479, 23.85], [-0.972, 1.479, 23.85], [-0.96, 5.013, 24.264], [-9.972, 4.998, 24.231], [-6.966, 4.998, 24.231], [-3.968, 5.012, 24.271], [-8.47, 3.599, 25.041], [-5.457, 3.61, 25.064], [-2.464, 3.638, 25.106], [-11.478, 3.612, 25.058], [-11.473, 1.48, 25.463], [-8.47, 1.479, 25.457], [-5.462, 1.478, 25.469], [-2.465, 1.522, 25.533]]}}, {"contact_face": "(10-10)", "contact_strains_percent": [3.1, -0.2], "area_angstrom2": 68.0, "formula": "C45Be41Te42W48", "electron_barrier_eV": 1.43, "hole_barrier_eV": 0.98, "interface_energy_J_per_m2": 2.7, "rough_electron_barriers_at_the_semiconductors_upper_and_lower_faces_from_the_field_in_its_middle_eV": [1.73, 1.13], "k_mesh": [6, 2, 1], "largest_force_eV_per_angstrom": 0.105, "relaxation_settled": true, "thickest_mixed_layer_angstrom": 0.0, "contact_atoms": 93, "contact_atoms_over_3.6_angstrom_from_the_semiconductors": 66, "structure_from_the_learned_potential": {"lattice_angstrom": [[0.0, 5.66, 0.0], [-12.007, 0.0, 0.0], [-4.319, 0.099, 43.047]], "species": ["C", "C", "C", "C", "C", "C", "C", "C", "W", "W", "W", "W", "W", "W", "W", "W", "C", "C", "C", "C", "C", "Te", "Be", "Be", "Be", "Te", "Te", "Te", "Te", "Be", "Te", "Be", "Be", "Te", "Te", "Be", "Be", "Te", "Be", "Be", "Be", "Be", "Te", "Te", "Te", "Te", "Te", "Te", "Be", "Be", "Be", "Te", "Te", "Te", "Be", "Be", "Be", "Te", "Te", "Te", "Be", "Be", "Be", "Te", "Te", "Te", "Be", "Be", "Be", "Te", "Te", "Te", "Be", "Be", "Be", "Te", "Te", "Te", "Be", "Be", "Be", "Te", "Te", "Te", "Be", "Be", "Be", "Te", "Te", "Te", "Be", "Be", "Be", "Be", "Be", "Be", "Te", "Te", "Te", "Te", "Te", "Te", "Be", "Be", "W", "W", "W", "W", "W", "W", "W", "W", "C", "C", "C", "C", "C", "C", "C", "C", "W", "W", "W", "W", "W", "W", "W", "W", "C", "C", "C", "C", "C", "C", "C", "C", "W", "W", "W", "W", "W", "W", "W", "W", "C", "C", "C", "C", "C", "C", "C", "C", "W", "W", "W", "W", "W", "W", "W", "W", "C", "C", "C", "C", "C", "C", "C", "C", "W", "W", "W", "W", "W", "W", "W", "W"], "cartesian_positions_angstrom": [[-3.181, 4.432, -18.068], [-0.186, 4.435, -18.086], [-0.201, 1.606, -18.075], [-9.214, 4.434, -18.049], [-6.203, 4.434, -18.028], [-9.204, 1.606, -18.011], [-3.194, 1.61, -17.993], [-6.202, 1.606, -17.961], [-0.194, 0.186, -16.415], [-3.154, 0.14, -16.39], [-0.188, 3.022, -16.409], [-3.166, 3.076, -16.386], [-9.255, 0.142, -16.384], [-6.209, 0.141, -16.362], [-6.188, 3.056, -16.336], [-9.244, 3.042, -16.347], [-10.719, 1.593, -15.706], [-4.65, 4.444, -15.665], [-1.592, 4.434, -15.666], [-7.718, 4.454, -15.612], [-10.814, 4.429, -15.612], [-1.884, 1.606, -14.441], [-0.182, 4.466, -14.458], [-4.422, 5.326, -14.177], [-7.788, 5.421, -14.129], [-9.537, 1.639, -13.922], [-5.967, 1.522, -13.869], [-0.009, 4.188, -12.076], [-3.987, 4.222, -12.042], [-2.003, 2.795, -12.018], [-7.973, 4.289, -11.941], [-9.975, 2.91, -11.84], [-6.011, 2.883, -11.823], [-2.01, 1.384, -10.054], [-10.009, 1.393, -9.98], [-0.012, 5.655, -10.04], [-3.994, 5.63, -10.014], [-5.98, 1.396, -9.944], [-7.988, 5.681, -9.95], [-1.997, 2.818, -8.008], [-10.014, 2.832, -7.978], [-5.992, 2.84, -7.963], [-0.006, 4.243, -8.038], [-3.988, 4.236, -8.014], [-8.004, 4.234, -7.996], [-2.001, 1.415, -6.004], [-10.006, 1.415, -6.004], [-6.004, 1.415, -6.004], [0.0, 0.0, -6.004], [-8.005, 0.0, -6.004], [-4.002, 0.0, -6.004], [0.0, 4.245, -4.002], [-8.005, 4.245, -4.002], [-4.002, 4.245, -4.002], [-10.006, 2.83, -4.002], [-6.004, 2.83, -4.002], [-2.001, 2.83, -4.002], [-10.006, 1.415, -2.001], [-6.004, 1.415, -2.001], [-2.001, 1.415, -2.001], [-8.005, 0.0, -2.001], [-4.002, 0.0, -2.001], [0.0, 0.0, -2.001], [-8.005, 4.245, 0.0], [-4.002, 4.245, 0.0], [0.0, 4.245, 0.0], [-6.004, 2.83, 0.0], [-2.001, 2.83, 0.0], [-10.006, 2.83, 0.0], [-6.004, 1.415, 2.001], [-2.001, 1.415, 2.001], [-10.006, 1.415, 2.001], [-4.002, 0.0, 2.001], [0.0, 0.0, 2.001], [-8.005, 0.0, 2.001], [-4.002, 4.245, 4.002], [0.0, 4.245, 4.002], [-8.005, 4.245, 4.002], [-2.001, 2.83, 4.002], [-10.006, 2.83, 4.002], [-6.004, 2.83, 4.002], [-2.001, 1.415, 6.004], [-10.006, 1.415, 6.004], [-6.004, 1.415, 6.004], [0.0, 0.0, 6.004], [-8.005, 0.0, 6.004], [-4.002, 0.0, 6.004], [-12.008, 4.207, 7.956], [-4.01, 4.235, 8.0], [-8.004, 4.236, 8.001], [-6.008, 2.805, 8.011], [-9.999, 2.829, 8.032], [-2.015, 2.833, 8.03], [-12.008, 5.738, 9.775], [-4.05, 5.793, 9.837], [-7.966, 5.791, 9.841], [-1.992, 1.431, 10.076], [-10.022, 1.432, 10.082], [-6.007, 1.522, 10.064], [-0.043, 4.488, 11.89], [-4.196, 4.55, 12.159], [-7.842, 4.55, 12.16], [-1.592, 1.719, 12.711], [-10.442, 1.719, 12.715], [-6.02, 0.267, 14.146], [-0.017, 0.317, 14.141], [-6.02, 3.145, 14.153], [-0.016, 3.102, 14.158], [-9.011, 3.113, 14.217], [-3.034, 0.313, 14.217], [-3.031, 3.114, 14.217], [-9.006, 0.31, 14.218], [-7.489, 1.709, 14.929], [-4.55, 1.71, 14.928], [-1.55, 4.54, 14.946], [-10.487, 4.54, 14.947], [-10.522, 1.708, 14.965], [-1.517, 1.708, 14.965], [-4.574, 4.538, 15.036], [-7.466, 4.539, 15.037], [-10.521, 3.129, 16.638], [-1.512, 3.129, 16.637], [-10.522, 0.289, 16.639], [-1.512, 0.289, 16.638], [-7.511, 3.118, 16.645], [-4.524, 3.118, 16.644], [-7.512, 0.301, 16.646], [-4.523, 0.301, 16.645], [-6.018, 1.707, 17.481], [-3.013, 1.707, 17.478], [-0.012, 1.707, 17.477], [-9.021, 1.707, 17.48], [-6.018, 4.538, 17.5], [-3.017, 4.537, 17.484], [-0.012, 4.537, 17.473], [-9.017, 4.537, 17.487], [-9.019, 0.293, 19.163], [-6.018, 0.294, 19.166], [-3.012, 0.293, 19.158], [-0.01, 0.293, 19.16], [-9.019, 3.122, 19.164], [-6.018, 3.122, 19.166], [-3.012, 3.122, 19.159], [-0.01, 3.122, 19.16], [-7.521, 1.706, 19.998], [-4.515, 1.706, 19.992], [-1.509, 1.706, 19.994], [-10.519, 1.706, 20.001], [-7.521, 4.536, 20.0], [-4.515, 4.536, 19.994], [-1.509, 4.535, 19.993], [-10.519, 4.536, 20.0], [-10.518, 0.292, 21.682], [-7.521, 0.292, 21.674], [-4.515, 0.292, 21.664], [-1.506, 0.291, 21.67], [-10.518, 3.122, 21.682], [-7.522, 3.122, 21.675], [-4.514, 3.122, 21.665], [-1.505, 3.122, 21.672], [-9.022, 1.704, 22.519], [-6.022, 1.706, 22.494], [-3.008, 1.705, 22.492], [-0.006, 1.704, 22.519], [-9.021, 4.535, 22.516], [-6.019, 4.535, 22.492], [-3.009, 4.534, 22.49], [-0.01, 4.534, 22.516], [-0.008, 0.292, 24.212], [-9.017, 0.296, 24.21], [-6.022, 0.296, 24.17], [-3.01, 0.292, 24.167], [-0.007, 3.116, 24.22], [-9.024, 3.116, 24.213], [-6.025, 3.118, 24.173], [-3.006, 3.117, 24.17]]}, "structure_relaxed_in_r2scan": {"lattice_angstrom": [[0.0, 5.66, 0.0], [-12.007, 0.0, 0.0], [-4.409, 0.104, 43.027]], "species": ["C", "C", "C", "C", "C", "C", "C", "C", "W", "W", "W", "W", "W", "W", "W", "W", "C", "C", "C", "C", "C", "Te", "Be", "Be", "Be", "Te", "Te", "Te", "Te", "Be", "Te", "Be", "Be", "Te", "Te", "Be", "Be", "Te", "Be", "Be", "Be", "Be", "Te", "Te", "Te", "Te", "Te", "Te", "Be", "Be", "Be", "Te", "Te", "Te", "Be", "Be", "Be", "Te", "Te", "Te", "Be", "Be", "Be", "Te", "Te", "Te", "Be", "Be", "Be", "Te", "Te", "Te", "Be", "Be", "Be", "Te", "Te", "Te", "Be", "Be", "Be", "Te", "Te", "Te", "Be", "Be", "Be", "Te", "Te", "Te", "Be", "Be", "Be", "Be", "Be", "Be", "Te", "Te", "Te", "Te", "Te", "Te", "Be", "Be", "W", "W", "W", "W", "W", "W", "W", "W", "C", "C", "C", "C", "C", "C", "C", "C", "W", "W", "W", "W", "W", "W", "W", "W", "C", "C", "C", "C", "C", "C", "C", "C", "W", "W", "W", "W", "W", "W", "W", "W", "C", "C", "C", "C", "C", "C", "C", "C", "W", "W", "W", "W", "W", "W", "W", "W", "C", "C", "C", "C", "C", "C", "C", "C", "W", "W", "W", "W", "W", "W", "W", "W"], "cartesian_positions_angstrom": [[-3.086, 4.43, -18.104], [-0.085, 4.424, -18.126], [-0.112, 1.595, -18.113], [-9.113, 4.422, -18.089], [-6.105, 4.426, -18.053], [-9.104, 1.602, -18.045], [-3.099, 1.608, -18.013], [-6.105, 1.609, -17.974], [-0.092, 0.147, -16.477], [-3.049, 0.13, -16.44], [-0.082, 3.029, -16.471], [-3.078, 3.062, -16.409], [-9.175, 0.134, -16.449], [-6.1, 0.148, -16.39], [-6.087, 3.035, -16.349], [-9.159, 3.02, -16.395], [-10.658, 1.581, -15.741], [-4.548, 4.474, -15.678], [-1.464, 4.416, -15.681], [-7.64, 4.5, -15.64], [-10.714, 4.415, -15.661], [-2.105, 1.586, -14.253], [-0.075, 4.454, -14.506], [-4.28, 5.41, -14.172], [-7.763, 5.398, -14.125], [-9.522, 1.617, -13.937], [-5.972, 1.522, -13.865], [-0.015, 4.197, -12.103], [-4.021, 4.267, -12.011], [-2.048, 2.863, -11.996], [-7.979, 4.287, -11.93], [-9.989, 2.918, -11.874], [-6.015, 2.88, -11.837], [-2.014, 1.413, -10.049], [-10.016, 1.406, -9.992], [-0.017, 5.663, -10.07], [-4.003, 5.663, -9.998], [-5.995, 1.413, -9.94], [-7.997, 5.689, -9.957], [-1.998, 2.822, -8.013], [-10.02, 2.83, -7.993], [-6.0, 2.842, -7.969], [-0.007, 4.252, -8.045], [-3.995, 4.24, -8.007], [-8.011, 4.239, -7.992], [-2.001, 1.415, -6.004], [-10.006, 1.415, -6.004], [-6.004, 1.415, -6.004], [0.0, 0.0, -6.004], [-8.005, 0.0, -6.004], [-4.002, 0.0, -6.004], [0.0, 4.245, -4.002], [-8.005, 4.245, -4.002], [-4.002, 4.245, -4.002], [-10.006, 2.83, -4.002], [-6.004, 2.83, -4.002], [-2.001, 2.83, -4.002], [-10.006, 1.415, -2.001], [-6.004, 1.415, -2.001], [-2.001, 1.415, -2.001], [-8.005, 0.0, -2.001], [-4.002, 0.0, -2.001], [0.0, 0.0, -2.001], [-8.005, 4.245, 0.0], [-4.002, 4.245, 0.0], [0.0, 4.245, 0.0], [-6.004, 2.83, 0.0], [-2.001, 2.83, 0.0], [-10.006, 2.83, 0.0], [-6.004, 1.415, 2.001], [-2.001, 1.415, 2.001], [-10.006, 1.415, 2.001], [-4.002, 0.0, 2.001], [0.0, 0.0, 2.001], [-8.005, 0.0, 2.001], [-4.002, 4.245, 4.002], [0.0, 4.245, 4.002], [-8.005, 4.245, 4.002], [-2.001, 2.83, 4.002], [-10.006, 2.83, 4.002], [-6.004, 2.83, 4.002], [-2.001, 1.415, 6.004], [-10.006, 1.415, 6.004], [-6.004, 1.415, 6.004], [0.0, 0.0, 6.004], [-8.005, 0.0, 6.004], [-4.002, 0.0, 6.004], [-12.009, 4.22, 7.961], [-4.008, 4.248, 8.001], [-8.001, 4.247, 8.001], [-6.005, 2.818, 8.011], [-9.996, 2.839, 8.031], [-2.014, 2.838, 8.032], [-12.008, 5.766, 9.786], [-4.044, 5.806, 9.845], [-7.969, 5.806, 9.845], [-1.998, 1.451, 10.082], [-10.014, 1.454, 10.083], [-6.007, 1.534, 10.058], [-0.011, 4.424, 11.851], [-4.199, 4.577, 12.14], [-7.82, 4.577, 12.14], [-1.576, 1.709, 12.676], [-10.443, 1.709, 12.678], [-6.011, 0.273, 14.077], [-0.007, 0.311, 14.141], [-6.011, 3.131, 14.098], [-0.007, 3.081, 14.168], [-9.013, 3.097, 14.202], [-3.011, 0.325, 14.2], [-3.009, 3.096, 14.202], [-9.011, 0.325, 14.199], [-7.495, 1.708, 14.895], [-4.527, 1.708, 14.895], [-1.535, 4.536, 14.915], [-10.486, 4.536, 14.915], [-10.525, 1.702, 14.956], [-1.496, 1.702, 14.956], [-4.562, 4.532, 14.974], [-7.461, 4.532, 14.975], [-10.512, 3.117, 16.626], [-1.508, 3.116, 16.625], [-10.512, 0.285, 16.624], [-1.508, 0.285, 16.624], [-7.497, 3.118, 16.618], [-4.527, 3.118, 16.618], [-7.498, 0.286, 16.616], [-4.526, 0.286, 16.616], [-6.012, 1.701, 17.446], [-3.015, 1.699, 17.448], [-0.006, 1.7, 17.452], [-9.007, 1.699, 17.451], [-6.013, 4.533, 17.458], [-3.023, 4.533, 17.453], [-0.006, 4.533, 17.446], [-8.999, 4.533, 17.456], [-9.013, 0.287, 19.129], [-6.014, 0.287, 19.128], [-3.009, 0.287, 19.123], [-0.005, 0.286, 19.129], [-9.013, 3.117, 19.129], [-6.014, 3.117, 19.129], [-3.009, 3.116, 19.123], [-0.005, 3.117, 19.13], [-7.513, 1.702, 19.956], [-4.514, 1.702, 19.948], [-1.504, 1.701, 19.952], [-10.513, 1.702, 19.961], [-7.514, 4.532, 19.956], [-4.511, 4.531, 19.947], [-1.505, 4.531, 19.952], [-10.513, 4.531, 19.959], [-10.514, 0.287, 21.642], [-7.518, 0.288, 21.633], [-4.51, 0.287, 21.619], [-1.501, 0.285, 21.63], [-10.514, 3.118, 21.643], [-7.518, 3.117, 21.634], [-4.51, 3.116, 21.62], [-1.501, 3.116, 21.631], [-9.017, 1.704, 22.474], [-6.015, 1.704, 22.442], [-3.006, 1.701, 22.439], [-0.003, 1.701, 22.474], [-9.016, 4.533, 22.468], [-6.009, 4.532, 22.441], [-3.004, 4.529, 22.436], [-0.005, 4.53, 22.468], [-0.003, 0.288, 24.146], [-9.013, 0.296, 24.141], [-6.011, 0.293, 24.102], [-3.008, 0.287, 24.098], [-0.003, 3.111, 24.156], [-9.016, 3.115, 24.149], [-6.013, 3.114, 24.112], [-3.005, 3.11, 24.106]]}}, {"contact_face": "(10-11)", "contact_strains_percent": [4.1, -1.6], "area_angstrom2": 90.6, "formula": "C56Be61Te62W56", "electron_barrier_eV": 1.8, "hole_barrier_eV": 0.61, "interface_energy_J_per_m2": 2.65, "rough_electron_barriers_at_the_semiconductors_upper_and_lower_faces_from_the_field_in_its_middle_eV": [2.07, 1.53], "k_mesh": [4, 2, 1], "largest_force_eV_per_angstrom": 0.077, "relaxation_settled": true, "thickest_mixed_layer_angstrom": 0.0, "contact_atoms": 112, "contact_atoms_over_3.6_angstrom_from_the_semiconductors": 65, "structure_from_the_learned_potential": {"lattice_angstrom": [[8.005, 0.0, 0.0], [0.0, 11.32, 0.0], [-0.184, -1.159, 46.387]], "species": ["C", "C", "C", "C", "C", "C", "C", "C", "W", "W", "W", "W", "W", "W", "W", "W", "C", "C", "C", "C", "C", "C", "C", "C", "W", "W", "W", "W", "W", "W", "W", "W", "Be", "Be", "Be", "Te", "Te", "Te", "Te", "Te", "Te", "Te", "Te", "Te", "Te", "Be", "Be", "Be", "Be", "Be", "Be", "Te", "Te", "Te", "Te", "Be", "Be", "Be", "Be", "Be", "Be", "Te", "Te", "Te", "Te", "Te", "Te", "Te", "Te", "Be", "Be", "Be", "Be", "Te", "Te", "Te", "Te", "Be", "Be", "Be", "Be", "Te", "Te", "Te", "Te", "Be", "Be", "Be", "Be", "Te", "Te", "Te", "Te", "Be", "Be", "Be", "Be", "Te", "Te", "Te", "Te", "Be", "Be", "Be", "Be", "Te", "Te", "Te", "Te", "Be", "Be", "Be", "Be", "Te", "Te", "Te", "Te", "Be", "Be", "Be", "Be", "Te", "Te", "Te", "Te", "Be", "Be", "Be", "Be", "Be", "Be", "Be", "Be", "Te", "Te", "Te", "Te", "Be", "Be", "Be", "Be", "Te", "Te", "Te", "Te", "Te", "Te", "Te", "Te", "Be", "Be", "Be", "Be", "Be", "Be", "C", "C", "C", "C", "C", "C", "C", "C", "W", "W", "W", "W", "W", "W", "W", "W", "C", "C", "C", "C", "C", "C", "C", "C", "W", "W", "W", "W", "W", "W", "W", "W", "C", "C", "C", "C", "C", "C", "C", "C", "W", "W", "W", "W", "W", "W", "W", "W", "C", "C", "C", "C", "C", "C", "C", "C", "W", "W", "W", "W", "W", "W", "W", "W", "C", "C", "C", "C", "C", "C", "C", "C", "W", "W", "W", "W", "W", "W", "W", "W"], "cartesian_positions_angstrom": [[5.438, 8.835, -20.326], [3.43, 3.172, -20.32], [6.442, 6.017, -20.324], [1.459, 8.84, -20.316], [2.431, 6.031, -20.307], [7.434, 3.191, -20.301], [4.43, 0.368, -20.289], [0.424, 0.362, -20.289], [4.437, 5.198, -20.003], [6.431, 10.862, -19.992], [7.448, 8.04, -19.987], [0.434, 5.194, -19.968], [1.421, 2.371, -19.965], [2.435, 10.865, -19.953], [3.446, 8.028, -19.948], [5.438, 2.385, -19.943], [7.431, 9.614, -18.535], [6.4, 1.155, -18.492], [1.413, 3.975, -18.48], [3.424, 9.653, -18.458], [0.418, 6.847, -18.43], [2.368, 1.109, -18.417], [4.428, 6.733, -18.413], [5.427, 4.041, -18.403], [3.358, 3.212, -18.156], [2.386, 5.972, -18.151], [5.419, 8.854, -18.143], [1.425, 8.87, -18.145], [6.443, 6.028, -18.14], [7.431, 3.147, -18.085], [4.443, 0.344, -18.082], [0.316, 0.242, -18.066], [4.427, 5.167, -17.44], [2.364, 1.206, -16.715], [0.341, 6.851, -16.663], [6.16, 10.66, -16.138], [7.371, 4.735, -15.843], [2.355, 7.672, -15.844], [6.153, 7.608, -15.815], [4.283, 2.096, -15.816], [0.326, 1.753, -15.75], [4.015, 10.004, -12.182], [0.013, 10.007, -12.176], [4.016, 4.362, -12.181], [0.02, 4.342, -12.103], [2.012, 8.895, -11.535], [6.014, 8.901, -11.526], [6.003, 3.245, -11.513], [2.033, 3.24, -11.51], [4.014, 11.297, -10.078], [0.01, 11.312, -10.081], [6.008, 1.412, -10.004], [2.019, 1.409, -10.004], [2.013, 7.083, -9.998], [6.013, 7.081, -9.998], [4.011, 5.652, -10.08], [0.011, 5.663, -10.043], [6.007, 2.836, -7.988], [2.007, 2.836, -7.989], [6.009, 8.5, -7.985], [2.007, 8.501, -7.985], [0.006, 9.92, -8.026], [4.008, 4.259, -8.027], [4.01, 9.916, -8.021], [0.006, 4.257, -8.013], [6.004, 7.075, -6.004], [6.004, 1.415, -6.004], [2.001, 7.075, -6.004], [2.001, 1.415, -6.004], [0.0, 0.0, -6.004], [0.0, 5.66, -6.004], [4.002, 0.0, -6.004], [4.002, 5.66, -6.004], [0.0, 9.905, -4.002], [0.0, 4.245, -4.002], [4.002, 9.905, -4.002], [4.002, 4.245, -4.002], [2.001, 2.83, -4.002], [2.001, 8.49, -4.002], [6.004, 2.83, -4.002], [6.004, 8.49, -4.002], [2.001, 1.415, -2.001], [2.001, 7.075, -2.001], [6.004, 1.415, -2.001], [6.004, 7.075, -2.001], [4.002, 5.66, -2.001], [4.002, 0.0, -2.001], [0.0, 5.66, -2.001], [0.0, 0.0, -2.001], [4.002, 4.245, 0.0], [4.002, 9.905, 0.0], [0.0, 4.245, 0.0], [0.0, 9.905, 0.0], [6.004, 8.49, 0.0], [6.004, 2.83, 0.0], [2.001, 8.49, 0.0], [2.001, 2.83, 0.0], [6.004, 7.075, 2.001], [6.004, 1.415, 2.001], [2.001, 7.075, 2.001], [2.001, 1.415, 2.001], [0.0, 0.0, 2.001], [0.0, 5.66, 2.001], [4.002, 0.0, 2.001], [4.002, 5.66, 2.001], [0.0, 9.905, 4.002], [0.0, 4.245, 4.002], [4.002, 9.905, 4.002], [4.002, 4.245, 4.002], [2.001, 2.83, 4.002], [2.001, 8.49, 4.002], [6.004, 2.83, 4.002], [6.004, 8.49, 4.002], [2.001, 1.415, 6.004], [2.001, 7.075, 6.004], [6.004, 1.415, 6.004], [6.004, 7.075, 6.004], [4.002, 5.66, 6.004], [4.002, 0.0, 6.004], [0.0, 5.66, 6.004], [0.0, 0.0, 6.004], [3.997, 4.241, 7.996], [7.997, 4.242, 7.997], [4.003, 9.915, 8.005], [0.0, 9.917, 8.015], [6.003, 8.497, 7.99], [2.001, 8.497, 7.989], [1.992, 2.828, 8.016], [5.998, 2.826, 8.018], [3.992, 11.339, 10.028], [4.001, 5.619, 10.029], [8.0, 5.616, 10.034], [7.994, 11.342, 10.045], [1.993, 7.044, 9.98], [5.998, 7.049, 9.985], [1.994, 1.434, 10.042], [5.998, 1.433, 10.046], [1.959, 8.869, 11.485], [5.952, 8.872, 11.492], [2.013, 2.986, 11.957], [6.029, 2.974, 11.977], [4.022, 4.304, 12.047], [0.016, 4.32, 12.065], [3.954, 10.005, 12.088], [7.962, 9.991, 12.112], [1.714, 1.715, 14.213], [5.694, 1.688, 14.242], [3.798, 6.981, 14.375], [7.785, 7.018, 14.438], [3.577, 2.106, 15.68], [1.564, 7.779, 15.722], [7.504, 2.118, 15.729], [5.504, 7.773, 15.787], [2.472, 5.009, 15.888], [0.441, 10.605, 15.916], [1.509, 9.41, 16.595], [3.492, 3.754, 16.61], [5.441, 9.326, 16.705], [7.458, 3.661, 16.7], [0.407, 0.879, 16.744], [4.403, 0.959, 16.795], [6.392, 6.626, 16.822], [2.39, 6.566, 16.822], [1.416, 2.902, 16.935], [6.342, 11.371, 16.952], [0.333, 5.742, 16.959], [7.409, 8.549, 16.972], [2.438, 11.438, 16.974], [5.439, 2.885, 16.984], [4.416, 5.795, 17.0], [3.436, 8.525, 17.003], [3.39, 10.195, 18.538], [5.402, 4.523, 18.539], [1.394, 4.515, 18.54], [7.388, 10.19, 18.549], [2.383, 1.704, 18.548], [6.388, 1.683, 18.558], [0.379, 7.354, 18.57], [4.377, 7.352, 18.593], [7.403, 3.704, 18.846], [3.397, 3.716, 18.846], [1.393, 9.374, 18.849], [5.394, 9.374, 18.862], [0.379, 0.877, 18.869], [4.382, 0.893, 18.886], [2.37, 6.539, 18.906], [6.382, 6.546, 18.91], [1.358, 10.975, 20.43], [6.36, 8.158, 20.447], [0.358, 2.487, 20.431], [5.362, 10.977, 20.443], [2.353, 8.16, 20.443], [7.368, 5.31, 20.445], [4.358, 2.496, 20.435], [3.361, 5.307, 20.442], [2.35, 1.67, 20.753], [7.355, 10.161, 20.756], [1.352, 4.493, 20.754], [6.353, 1.669, 20.758], [3.351, 10.161, 20.756], [0.35, 7.332, 20.765], [5.354, 4.495, 20.757], [4.35, 7.332, 20.771], [3.319, 0.448, 22.32], [0.321, 8.942, 22.322], [2.318, 3.274, 22.318], [7.323, 0.447, 22.321], [4.32, 8.941, 22.324], [1.321, 6.106, 22.322], [6.323, 3.275, 22.318], [5.323, 6.106, 22.321], [4.316, 2.458, 22.638], [1.316, 10.951, 22.638], [3.317, 5.288, 22.638], [0.314, 2.457, 22.636], [5.317, 10.952, 22.64], [2.316, 8.122, 22.643], [7.321, 5.287, 22.639], [6.319, 8.123, 22.64], [5.288, 1.236, 24.211], [2.287, 9.73, 24.208], [4.286, 4.064, 24.19], [1.282, 1.236, 24.205], [6.287, 9.73, 24.198], [3.289, 6.898, 24.208], [0.286, 4.064, 24.2], [7.295, 6.899, 24.196], [6.286, 3.247, 24.519], [3.282, 0.419, 24.528], [5.287, 6.08, 24.516], [2.278, 3.244, 24.514], [7.284, 0.421, 24.524], [4.28, 8.911, 24.521], [1.286, 6.08, 24.521], [0.286, 8.912, 24.515]]}, "structure_relaxed_in_r2scan": {"lattice_angstrom": [[8.005, 0.0, 0.0], [0.0, 11.32, 0.0], [-0.189, -1.123, 46.341]], "species": ["C", "C", "C", "C", "C", "C", "C", "C", "W", "W", "W", "W", "W", "W", "W", "W", "C", "C", "C", "C", "C", "C", "C", "C", "W", "W", "W", "W", "W", "W", "W", "W", "Be", "Be", "Be", "Te", "Te", "Te", "Te", "Te", "Te", "Te", "Te", "Te", "Te", "Be", "Be", "Be", "Be", "Be", "Be", "Te", "Te", "Te", "Te", "Be", "Be", "Be", "Be", "Be", "Be", "Te", "Te", "Te", "Te", "Te", "Te", "Te", "Te", "Be", "Be", "Be", "Be", "Te", "Te", "Te", "Te", "Be", "Be", "Be", "Be", "Te", "Te", "Te", "Te", "Be", "Be", "Be", "Be", "Te", "Te", "Te", "Te", "Be", "Be", "Be", "Be", "Te", "Te", "Te", "Te", "Be", "Be", "Be", "Be", "Te", "Te", "Te", "Te", "Be", "Be", "Be", "Be", "Te", "Te", "Te", "Te", "Be", "Be", "Be", "Be", "Te", "Te", "Te", "Te", "Be", "Be", "Be", "Be", "Be", "Be", "Be", "Be", "Te", "Te", "Te", "Te", "Be", "Be", "Be", "Be", "Te", "Te", "Te", "Te", "Te", "Te", "Te", "Te", "Be", "Be", "Be", "Be", "Be", "Be", "C", "C", "C", "C", "C", "C", "C", "C", "W", "W", "W", "W", "W", "W", "W", "W", "C", "C", "C", "C", "C", "C", "C", "C", "W", "W", "W", "W", "W", "W", "W", "W", "C", "C", "C", "C", "C", "C", "C", "C", "W", "W", "W", "W", "W", "W", "W", "W", "C", "C", "C", "C", "C", "C", "C", "C", "W", "W", "W", "W", "W", "W", "W", "W", "C", "C", "C", "C", "C", "C", "C", "C", "W", "W", "W", "W", "W", "W", "W", "W"], "cartesian_positions_angstrom": [[5.414, 8.819, -20.308], [3.4, 3.16, -20.304], [6.422, 5.996, -20.339], [1.438, 8.832, -20.299], [2.398, 6.017, -20.295], [7.411, 3.183, -20.28], [4.406, 0.363, -20.276], [0.411, 0.348, -20.286], [4.408, 5.188, -20.021], [6.415, 10.854, -19.986], [7.431, 8.029, -19.995], [0.404, 5.186, -19.981], [1.387, 2.366, -19.965], [2.414, 10.866, -19.973], [3.425, 8.016, -19.957], [5.417, 2.376, -19.956], [7.404, 9.612, -18.563], [6.387, 1.129, -18.504], [1.369, 3.982, -18.437], [3.425, 9.651, -18.462], [0.4, 6.85, -18.42], [2.352, 1.11, -18.438], [4.394, 6.685, -18.403], [5.366, 4.038, -18.449], [3.32, 3.223, -18.178], [2.366, 5.914, -18.18], [5.389, 8.836, -18.184], [1.401, 8.888, -18.152], [6.394, 6.042, -18.233], [7.362, 3.17, -18.093], [4.392, 0.298, -18.114], [0.338, 0.223, -18.097], [4.452, 5.133, -17.32], [2.283, 1.093, -16.707], [0.199, 6.829, -16.63], [6.299, 10.744, -16.136], [6.946, 4.808, -15.806], [2.276, 7.533, -15.846], [6.126, 7.882, -15.686], [4.189, 2.076, -15.832], [0.303, 1.869, -15.752], [4.024, 9.993, -12.176], [0.023, 9.993, -12.17], [4.03, 4.344, -12.168], [0.034, 4.334, -12.108], [2.024, 8.862, -11.553], [6.024, 8.868, -11.545], [6.024, 3.213, -11.527], [2.041, 3.208, -11.525], [4.02, 11.294, -10.073], [0.017, 11.297, -10.072], [6.02, 1.396, -10.004], [2.022, 1.393, -10.002], [2.019, 7.066, -9.998], [6.019, 7.066, -9.998], [4.019, 5.644, -10.07], [0.018, 5.65, -10.04], [6.011, 2.829, -7.989], [2.012, 2.828, -7.989], [6.011, 8.492, -7.987], [2.013, 8.493, -7.987], [0.009, 9.912, -8.022], [4.011, 4.254, -8.024], [4.012, 9.913, -8.021], [0.009, 4.251, -8.012], [6.004, 7.075, -6.004], [6.004, 1.415, -6.004], [2.001, 7.075, -6.004], [2.001, 1.415, -6.004], [0.0, 0.0, -6.004], [0.0, 5.66, -6.004], [4.002, 0.0, -6.004], [4.002, 5.66, -6.004], [0.0, 9.905, -4.002], [0.0, 4.245, -4.002], [4.002, 9.905, -4.002], [4.002, 4.245, -4.002], [2.001, 2.83, -4.002], [2.001, 8.49, -4.002], [6.004, 2.83, -4.002], [6.004, 8.49, -4.002], [2.001, 1.415, -2.001], [2.001, 7.075, -2.001], [6.004, 1.415, -2.001], [6.004, 7.075, -2.001], [4.002, 5.66, -2.001], [4.002, 0.0, -2.001], [0.0, 5.66, -2.001], [0.0, 0.0, -2.001], [4.002, 4.245, 0.0], [4.002, 9.905, 0.0], [0.0, 4.245, 0.0], [0.0, 9.905, 0.0], [6.004, 8.49, 0.0], [6.004, 2.83, 0.0], [2.001, 8.49, 0.0], [2.001, 2.83, 0.0], [6.004, 7.075, 2.001], [6.004, 1.415, 2.001], [2.001, 7.075, 2.001], [2.001, 1.415, 2.001], [0.0, 0.0, 2.001], [0.0, 5.66, 2.001], [4.002, 0.0, 2.001], [4.002, 5.66, 2.001], [0.0, 9.905, 4.002], [0.0, 4.245, 4.002], [4.002, 9.905, 4.002], [4.002, 4.245, 4.002], [2.001, 2.83, 4.002], [2.001, 8.49, 4.002], [6.004, 2.83, 4.002], [6.004, 8.49, 4.002], [2.001, 1.415, 6.004], [2.001, 7.075, 6.004], [6.004, 1.415, 6.004], [6.004, 7.075, 6.004], [4.002, 5.66, 6.004], [4.002, 0.0, 6.004], [0.0, 5.66, 6.004], [0.0, 0.0, 6.004], [4.006, 4.25, 8.007], [8.007, 4.248, 8.006], [4.01, 9.907, 8.006], [0.007, 9.907, 8.008], [6.011, 8.487, 7.998], [2.008, 8.486, 7.998], [2.005, 2.835, 8.01], [6.006, 2.832, 8.017], [4.011, 11.335, 10.014], [4.019, 5.609, 10.058], [8.016, 5.604, 10.057], [8.009, 11.339, 10.016], [2.01, 7.037, 10.005], [6.013, 7.043, 10.007], [2.011, 1.416, 10.011], [6.013, 1.418, 10.024], [1.988, 8.869, 11.509], [5.984, 8.872, 11.517], [2.039, 2.983, 11.863], [6.05, 2.938, 11.934], [4.046, 4.269, 12.082], [0.035, 4.276, 12.087], [3.983, 10.03, 12.088], [7.991, 10.021, 12.086], [1.746, 1.618, 14.3], [5.753, 1.562, 14.299], [3.765, 7.058, 14.398], [7.78, 7.053, 14.454], [3.62, 2.205, 15.682], [1.599, 7.86, 15.7], [7.552, 2.188, 15.712], [5.546, 7.859, 15.746], [2.461, 5.037, 15.905], [0.456, 10.684, 15.918], [1.536, 9.477, 16.607], [3.523, 3.826, 16.633], [5.452, 9.38, 16.705], [7.48, 3.708, 16.702], [0.416, 0.942, 16.769], [4.405, 1.056, 16.81], [6.385, 6.718, 16.831], [2.393, 6.606, 16.808], [1.432, 2.922, 16.953], [6.332, 11.429, 16.942], [0.327, 5.765, 16.95], [7.415, 8.594, 16.966], [2.452, 11.507, 16.973], [5.471, 2.931, 16.992], [4.428, 5.844, 16.987], [3.455, 8.557, 16.997], [3.372, 10.229, 18.521], [5.386, 4.556, 18.528], [1.373, 4.552, 18.527], [7.369, 10.226, 18.524], [2.365, 1.724, 18.538], [6.372, 1.721, 18.549], [0.362, 7.384, 18.529], [4.356, 7.381, 18.573], [7.396, 3.735, 18.846], [3.391, 3.75, 18.834], [1.388, 9.41, 18.828], [5.383, 9.409, 18.852], [0.359, 0.902, 18.866], [4.374, 0.93, 18.882], [2.349, 6.566, 18.886], [6.374, 6.581, 18.896], [1.345, 10.999, 20.412], [6.344, 8.186, 20.421], [0.345, 2.512, 20.414], [5.356, 11.008, 20.428], [2.34, 8.185, 20.419], [7.36, 5.343, 20.43], [4.343, 2.522, 20.418], [3.348, 5.335, 20.415], [2.331, 1.693, 20.733], [7.338, 10.186, 20.728], [1.338, 4.519, 20.727], [6.335, 1.697, 20.74], [3.336, 10.189, 20.73], [0.333, 7.362, 20.736], [5.339, 4.521, 20.73], [4.328, 7.36, 20.745], [3.304, 0.475, 22.294], [0.306, 8.968, 22.295], [2.306, 3.301, 22.289], [7.307, 0.474, 22.299], [4.302, 8.971, 22.294], [1.303, 6.138, 22.29], [6.306, 3.303, 22.291], [5.309, 6.135, 22.291], [4.297, 2.486, 22.605], [1.298, 10.977, 22.606], [3.3, 5.315, 22.601], [0.296, 2.484, 22.606], [5.297, 10.979, 22.611], [2.296, 8.149, 22.609], [7.303, 5.317, 22.603], [6.3, 8.153, 22.609], [5.264, 1.262, 24.184], [2.269, 9.759, 24.172], [4.266, 4.092, 24.152], [1.264, 1.264, 24.172], [6.265, 9.759, 24.17], [3.272, 6.928, 24.176], [0.27, 4.096, 24.165], [7.274, 6.928, 24.163], [6.262, 3.272, 24.474], [3.257, 0.447, 24.488], [5.261, 6.108, 24.466], [2.252, 3.27, 24.47], [7.259, 0.448, 24.485], [4.258, 8.938, 24.481], [1.265, 6.111, 24.476], [0.262, 8.942, 24.477]]}}], "notes_on_the_results": {"notes": ["the chemical potentials given are in the middle of the range that the two crystals allow; the search could add or remove atoms at those, as if from a reservoir, and the interface energy includes what that gained; had the two crystals been their only source, with pure elements left over, the same cells would give about 2.7 J/m², or less if those elements reacted in turn"]}, "run_times": ["structure search with the learned potential PET-MAD, 8 runs (111 to 235 atoms): 464 to 1,206 s each on 16 vCPUs (AMD EPYC, Intel Xeon).", "r²SCAN relaxation in our DFT code, 4 runs (157 to 235 atoms): 233 to 826 s each on 16 vCPUs (AMD EPYC, Intel Xeon).", "r²SCAN single point in our DFT code (159 atoms): 754 s on 16 vCPUs (AMD EPYC).", "r²SCAN single point in our DFT code, 2 runs (157 to 176 atoms): 148 to 293 s each on 16 vCPUs (AMD EPYC).", "r²SCAN single point in our DFT code (235 atoms): 203 s on 60 vCPUs (AMD EPYC)."]}